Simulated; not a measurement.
{"formula": "Na2OsO4", "space_group": "P-62m", "property": "phonon spectrum", "method": {"name": "harmonic phonons by finite displacements in r²SCAN", "program": "Our DFT code for the forces and phonopy 4.13 for the interpolation, with our own scripts for the force constants and sums", "known_error": "In our tests of r²SCAN, 11 of 136 crystals with a measured structure had an imaginary mode, and in 7 crystals whose lowest mode was at 20i to 73i cm⁻¹, VASP's lay within 9 cm⁻¹ of it."}, "notes": ["The force constants are from frozen waves at 6 distinct wavevectors, on a superlattice that is at least 12 Å across.", "The LO–TO splitting is from Born charges and ε∞ found by perturbation theory in our DFT code with r²SCAN.", "The optical frequencies at Γ are without the shift of the longitudinal modes.", "The zone's boundary is listed only where a wave doubles the cell.", "The dispersion's lines are in the reciprocal axes of the conventional cell, and run from Γ up to the wave that doubles the primitive cell. A point with * is interpolated, which is least sure for the lowest branches, and can make a real mode imaginary. At ζ = 0 the longitudinal modes have their shift for that direction.", "A negative frequency is an imaginary one.", "The values leave out spin–orbit coupling.", "The remaining notes are on the crystal's structure and ground state.", "A real form can lie above another if it is made at high pressure or temperature. DFT can also misrank two forms, as r²SCAN puts rutile above anatase, and hcp Co above bcc."], "caution": "Some of these results are doubtful; see the notes after them.", "structure": {"cell": {"a": 9.495, "c": 3.159}, "sites": [["Na", "1a", 0, 0, 0], ["Na", "2d", "1/3", "2/3", 0.5], ["Na", "3g", 0.3049, 0, 0.5], ["Os", "3f", 0.6703, 0, 0], ["O", "3g", 0.5425, 0, 0.5], ["O", "3g", 0.8064, 0, 0.5], ["O", "6j", 0.2159, 0.4325, 0]], "relaxed_in": "r²SCAN", "starting_structure": "a calculated one from the Materials Project"}, "values": {"has_imaginary_modes": true, "most_imaginary_frequency_cm-1": -190, "most_imaginary_at": "A", "highest_frequency_cm-1": 854, "optical_frequencies_at_gamma_cm-1": [-134, -108, -108, 67, 75, 75, 85, 85, 86, 95, 95, 112, 132, 132, 137, 139, 150, 161, 161, 174, 174, 187, 187, 200, 211, 216, 216, 219, 243, 243, 264, 264, 284, 330, 330, 333, 350, 352, 352, 422, 427, 427, 501, 501, 510, 527, 527, 541, 541, 542, 576, 623, 630, 630, 796, 796, 817, 845, 846, 846], "highest_longitudinal_frequency_at_gamma_cm-1": 854, "frequencies_at_zone_boundary_cm-1": {"A": [-190, -190, -132, 114, 114, 126, 127, 127, 130, 132, 132, 148, 148, 153, 182, 182, 185, 185, 186, 199, 199, 204, 204, 214, 214, 221, 230, 237, 237, 241, 267, 271, 276, 276, 285, 285, 295, 295, 295, 321, 321, 358, 451, 451, 459, 473, 473, 481, 485, 485, 511, 564, 564, 595, 621, 621, 630, 748, 748, 762, 819, 819, 825], "L": [-185, -167, -166, 114, 118, 120, 127, 127, 131, 138, 147, 150, 151, 152, 156, 173, 185, 185, 187, 199, 201, 209, 210, 213, 213, 225, 226, 237, 239, 241, 261, 271, 274, 277, 282, 283, 285, 299, 303, 331, 336, 340, 448, 456, 458, 471, 473, 483, 483, 485, 512, 567, 576, 578, 621, 621, 628, 738, 756, 765, 819, 822, 822], "M": [-119, -118, -110, 36, 44, 50, 51, 55, 61, 68, 77, 85, 91, 93, 130, 140, 146, 147, 147, 151, 162, 165, 176, 176, 179, 188, 201, 201, 220, 220, 223, 248, 256, 261, 268, 285, 321, 343, 344, 348, 352, 353, 418, 430, 434, 502, 504, 507, 529, 537, 541, 541, 541, 576, 619, 629, 650, 778, 833, 839, 842, 845, 850]}, "dispersion_cm-1": {"(ζ, 0, 0)": {"ζ = 0": [-134, -108, -108, 0, 0, 0, 67, 75, 75, 85, 86, 95, 95, 95, 112, 133, 137, 139, 141, 150, 161, 162, 174, 174, 187, 200, 207, 211, 216, 217, 219, 243, 249, 264, 284, 289, 330, 333, 346, 350, 352, 352, 422, 427, 427, 501, 501, 510, 527, 537, 541, 541, 542, 576, 623, 630, 648, 796, 817, 836, 845, 846, 854], "ζ = 1/4*": [-129, -110, -109, 25, 26, 40, 52, 64, 66, 84, 84, 89, 90, 93, 121, 139, 140, 142, 149, 150, 158, 162, 175, 175, 184, 197, 201, 205, 217, 220, 222, 246, 252, 262, 275, 289, 324, 338, 346, 349, 352, 352, 419, 429, 431, 502, 502, 509, 528, 537, 541, 541, 542, 576, 621, 630, 649, 785, 826, 837, 844, 846, 852], "ζ = 1/2": [-119, -118, -110, 36, 44, 50, 51, 55, 61, 68, 77, 85, 91, 93, 130, 140, 146, 147, 147, 151, 162, 165, 176, 176, 179, 188, 201, 201, 220, 220, 223, 248, 256, 261, 268, 285, 321, 343, 344, 348, 352, 353, 418, 430, 434, 502, 504, 507, 529, 537, 541, 541, 541, 576, 619, 629, 650, 778, 833, 839, 842, 845, 850]}, "(ζ, ζ, 0)": {"ζ = 0": [-134, -108, -108, 0, 0, 0, 67, 75, 75, 85, 86, 95, 95, 95, 112, 133, 137, 139, 141, 150, 161, 162, 174, 174, 187, 200, 207, 211, 216, 217, 219, 243, 249, 264, 284, 289, 330, 333, 346, 350, 352, 352, 422, 427, 427, 501, 501, 510, 527, 537, 541, 541, 542, 576, 623, 630, 648, 796, 817, 836, 845, 846, 854], "ζ = 1/3*": [-117, -115, -115, 26, 48, 48, 52, 56, 69, 69, 77, 77, 89, 110, 110, 144, 144, 146, 150, 157, 163, 163, 176, 176, 182, 182, 201, 209, 209, 220, 228, 252, 252, 265, 272, 272, 318, 345, 345, 348, 352, 352, 416, 433, 433, 503, 503, 507, 533, 533, 541, 541, 541, 576, 624, 624, 651, 776, 837, 837, 843, 843, 850], "ζ = 1/2": [-119, -118, -110, 36, 44, 50, 51, 55, 61, 68, 77, 85, 91, 93, 130, 140, 146, 147, 147, 151, 162, 165, 176, 176, 179, 188, 201, 201, 220, 220, 223, 248, 256, 261, 268, 285, 321, 343, 344, 348, 352, 353, 418, 430, 434, 502, 504, 507, 529, 537, 541, 541, 541, 576, 619, 629, 650, 778, 833, 839, 842, 845, 850]}, "(0, 0, ζ)": {"ζ = 0": [-108, -108, 0, 0, 0, 67, 75, 75, 85, 85, 86, 95, 95, 101, 112, 133, 133, 137, 139, 157, 161, 161, 174, 174, 187, 187, 211, 216, 216, 219, 243, 243, 264, 264, 284, 330, 330, 333, 335, 350, 352, 352, 422, 427, 427, 501, 501, 527, 527, 534, 541, 541, 576, 623, 630, 630, 659, 796, 796, 817, 845, 846, 846], "ζ = 1/4": [72, 72, 81, 84, 84, 97, 97, 100, 114, 114, 136, 136, 155, 164, 165, 165, 171, 176, 177, 184, 184, 189, 191, 192, 192, 207, 210, 210, 223, 223, 227, 227, 236, 250, 250, 257, 282, 282, 346, 374, 374, 377, 426, 426, 429, 481, 481, 500, 522, 522, 563, 568, 568, 612, 622, 622, 633, 774, 774, 790, 832, 832, 837], "ζ = 1/2": [-190, -190, -132, 114, 114, 126, 127, 127, 130, 132, 132, 148, 148, 153, 182, 182, 185, 185, 186, 199, 199, 204, 204, 214, 214, 221, 230, 237, 237, 241, 267, 271, 276, 276, 285, 285, 295, 295, 295, 321, 321, 358, 451, 451, 459, 473, 473, 481, 485, 485, 511, 564, 564, 595, 621, 621, 630, 748, 748, 762, 819, 819, 825]}}, "density_of_states": {"bin_width_cm-1": 50, "percent_of_modes": [1, 8, 12, 14, 15, 7, 5, 3, 4, 4, 6, 5, 5, 0, 1, 3, 6, 0], "percent_imaginary": 2.6}, "mean_frequency_cm-1": null, "zero_point_energy_meV_per_atom": null, "vibrational_entropy_J_per_K_mol_atoms": null, "isochoric_heat_capacity_J_per_K_mol_atoms": null}, "ground_state": {"method": "r²SCAN", "program": "our DFT code", "energy_above_hull_meV_per_atom": 10, "magnetic_order": "none"}, "notes_on_the_results": {"notes": ["There are imaginary modes at 4 of the 6 wavevectors that were calculated. The lowest calculated mode is 190i cm⁻¹ at A. It has 86% of its kinetic energy on O and 13% on Os, and moves the atoms mostly perpendicular to c. O moves furthest. So the crystal would distort at 0 K, unless zero-point motion prevents it. Heat can make such a structure stable, which harmonic phonons can't show.", "The sums over the modes don't count as values, since they need every mode to be real. With every imaginary mode, which is 2.6% of all, taken as a real one of the same size, the sums over the zone give a mean frequency of 331 cm⁻¹, a zero-point energy of 61.5 meV per atom, and at 298 K an entropy of 22.5 and a heat capacity of 19.6 J/(K·mol of atoms). The lowest gap in the spectrum runs from 459 to 467 cm⁻¹.", "The remaining notes are on the crystal's structure and ground state.", "The crystal lies 10 meV per atom above another structure of this formula, one built by analogy with a form of Na₂UO₄, in space group Pba2.", "At its size, the gap in r²SCAN is typically 20 to 40% too narrow, by our tests, and can be under half the real one."]}, "run_times": {"this_property": ["Our DFT code, r²SCAN single point, 87 runs: from 38 s (21 atoms, 576 k-points) to 12 min (84 atoms, 144 k-points) on 16 vCPUs, summing to 5.8 h.", "Our DFT code, r²SCAN DFPT permittivity and Born charges with their ground state (21 atoms, 192 k-points, further k-points of its own for the field's response): 37 s on 16 vCPUs (AMD EPYC).", "phonopy, phonon spectrum and thermal properties from given force constants (21 atoms): 5 s on 4 vCPUs (AMD EPYC).", "phonopy, phonon density of states from given force constants (21 atoms): 2 s on 4 vCPUs (AMD EPYC).", "phonopy, phonon dispersion from given force constants (21 atoms): 2 s on 4 vCPUs (AMD EPYC).", "Together these used 93 vCPU-hours."]}}